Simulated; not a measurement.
{"formula": "Sr2Pd3", "space_group": "Cmce", "property": "orbital make-up of the electronic states", "method": {"name": "r²SCAN, with Löwdin's projections of the states", "program": "our DFT code", "known_error": "In our tests on 61 crystals, our DFT code and VASP agreed within 0.05 eV on a centre and 1 point on a share nine times in ten, but another choice of orbitals often changes a share by 10 to 60% of itself, and typically moves a centre by 0.1 eV, or by 0.3 for an early metal's d and 0.7 for a metal's p."}, "notes": ["Our DFT code projects the states on free atoms' orbitals, made orthogonal by Löwdin's method, and our own script averages over energy, so counts and shares are approximate.", "A shell's centre is the mean energy of the middle 80% of its filled states, over all its element's atoms, and its marks are the means around their 10% and 90% points. Its count includes its share of the bonds, so a formally empty shell has one too.", "Energies are from the Fermi level, and states are counted down to −12 eV. A shell may have gaps between its marks, so its centre is a mean and needn't be a level. Weight in a distant band can pull a mark far out, and the centre too.", "Densities of states are of both spins, and are converged to about 5%, except beside narrow peaks and in dips. Those at the Fermi level are averaged over about 0.1 eV, so beside a steep edge they take in its tail.", "The empty d shell of Sr is projected on for the shares, and not for the counts.", "The d shell of Sr is wide enough to take in part of the neighbours' states, so its weight at the Fermi level can be too high."], "caution": "Some of these results are doubtful; see the notes after them.", "values": {"filled_shells": {"Pd 4d": {"electrons_per_atom": 9.6, "centre_eV": -2.66, "lower_mark_eV": -3.9, "upper_mark_eV": -1.4}}, "states_at_the_fermi_level_per_eV_per_atom": 0.22, "mean_states_per_eV_per_atom_in_ranges_from_the_fermi_level": {"−1.5 to 0 eV": 0.55, "−0.3 to 0 eV": 0.22, "0 to 0.3 eV": 0.28, "0 to 1.5 eV": 0.45}, "shares_at_the_fermi_level_percent": {"Sr 4d": 33, "Pd 4d": 27, "the rest": 40}, "states_at_the_fermi_level_per_eV_per_atom_of_its_element": {"Sr 4d": 0.18, "Pd 4d": 0.099}}, "structure": {"cell": {"a": 5.589, "b": 10.085, "c": 8.31}, "sites": [["Sr", "8f", 0, 0.155, 0.4039], ["Pd", "4a", 0, 0, 0], ["Pd", "8e", 0.25, 0.4026, 0.25]], "relaxed_in": "r²SCAN", "starting_structure": "a calculated one, made by putting other elements into a structure from the Materials Project or the Crystallography Open Database and relaxing it with the learned potential PET-OMat"}, "ground_state": {"method": "r²SCAN", "program": "our DFT code", "energy_above_hull_meV_per_atom": 0, "magnetic_order": "none"}, "notes_on_the_results": {"notes": ["Within 1.5 eV of the Fermi level the density of states, per eV and atom and averaged over about 0.1 eV, is highest (1.78) at the lower end of that range. Within 1.5 eV of the Fermi level it is lowest (0.20) at −0.10 eV.", "The rest of the states lies in shells that aren't named, such as most elements' outer s, or in no orbital, as between the atoms. At the Fermi level it is so large that the named shells are a poor description. Most metals' empty p shells aren't projected on, so their neighbours' counts and shares take in part of that weight."]}, "run_times": {"this_property": ["Our DFT code, r²SCAN single point with density of states, 2 runs (10 atoms, 245 k-points, 1,568-point k-mesh for the density of states): 29 to 31 s each on 16 vCPUs (AMD EPYC).", "Of these, the runs added for the analysis of the shells (methods run: r²SCAN) used 8.3 vCPU-minutes.", "Of these, the runs added for the analysis of the Fermi level (methods run: r²SCAN) used 7.7 vCPU-minutes.", "A calculation may also rest on runs that weren't added for it."]}}